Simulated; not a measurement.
{"step": "CH2NCH* → CH2NC* + H*", "face": "η₂-CuAl(001)", "about": "Part of a network of reactions for the thermal atomic layer deposition of CuAl on itself. The slab was cut from the crystal at rev-vdW-DF2's lattice (a = 12.064, b = 4.085, c = 6.914 Å), and is 11.3 Å thick, with its lowest 70% of atoms held and Al and Cu outermost. That cell is monoclinic, with β = 124.9°. In rev-vdW-DF2 it had the lowest surface energy of 43 endings of 6 low-index faces that aren't polar, each in its smallest cell, at chemical potentials midway between those of the film's equilibria with its two neighbouring solids. In rev-vdW-DF2's tests of this slab with Cl, CO and an adatom, a finer k-mesh than the energies' moved an energy of adsorption by up to 0.02 eV (1.6%), a wider cell (where the site was the same) by 0.01 eV (1.1%), and more held layers by 0.05 eV (3.6%), where the percentages are of those energies' mean size. The film is taken to be this form of the crystal, though it may grow in another, or be amorphous.", "method": "Plane-wave PAW DFT in our DFT code. rev-vdW-DF2 made the structures and vibrations, from starts that learned potentials proposed, and r²SCAN+rVV10, optB88-vdW and RPBE are single points on those structures. optB88-vdW is close kin to rev-vdW-DF2, so their agreement shows little, and RPBE has no dispersion, so it binds large fragments too weakly. A star marks what is adsorbed. Each fragment is alone in its cell on a clean face, where a film that grows is crowded and rough. Energies are electronic, with no zero-point energy unless they say so. The slab is Al60Cu55, with its lowest 80 atoms held, in a cell of 1.23 nm² by 27.5 Å, with a dipole correction. Its k-mesh is 2×2 shifted for structures and 3×3 shifted for energies, which are extrapolated from a Gaussian smearing of 0.2 eV. Each energy had a search for lower electronic states. rev-vdW-DF2's also tested for a magnet, and the other methods have spin only where it found one. Wavenumbers are with the slab held still, so by the reduced mass the stretch of a bond to one of its atoms is too low, by up to about half where that atom is much the lighter. Reactants and products are each at their lowest found, and apart, from runs that aren't among those timed here. Atoms count as bonded within 1.22 times the sum of their covalent radii plus 0.1 Å, and hollows of different stacking aren't told apart.", "search": "The learned potential PET-MAD began 18 scans and 40 guesses with the bonds half made, and refined the lowest, which it also tried at 24 other places. Another learned potential climbed from 32 copies of the lowest tops. DFT tried 4 of the lowest paths, and a lower one may exist. Moves between sites and conformers are taken to be faster than the step. One calculator jumped between all these structures, which is the likely cause of any warning on its trajectory's energy.", "known_errors": ["Against 15 barriers of small molecules on Ru, Rh, Ir and NiAl, derived from measurements (three are those of functionals that match molecular beams, one of them RPBE), the mean absolute error was 0.41 eV (46% of the mean size) in rev-vdW-DF2, 0.50 (55%) in r²SCAN+rVV10, 0.35 (39%) in optB88-vdW and 0.16 (18%) in RPBE. On average rev-vdW-DF2 put the 7 from the gas 0.56 eV (77%) too low, the 5 splittings on the surface 0.29 eV (31%) too low and the 3 recombinations 0.28 eV (22%) too high. In rev-vdW-DF2, 29 differences between them of over 0.2 eV (0.87 on average) were 58% off, and 86% had the right sign. So rev-vdW-DF2 missed our pass mark (0.2 eV and 25%, with differences under 50% off and 85% right in sign). RPBE met it. Trends between faces are barely tested. No measured case had a halogen, a precursor or a large ligand, or was on Mo or a silicide.", "A random 162 steps were searched again on PET-MAD alone, about three times as hard and from another seed. In rev-vdW-DF2 its top was over 0.1 eV lower (about 14% of a typical barrier) in 24, and that much higher in 11. Only 10 of the lower ones were converged saddles that lead to the products, and those were at most 0.5 eV lower.", "As a test of the program alone, VASP made r²SCAN+rVV10 single points on the same structures for 1099 steps of smaller fragments without spin. Its barriers differed from our DFT code's by a mean 0.004 eV (0.6% of their mean size), and by at most 0.03."], "outcome": "The top is a saddle that was converged on DFT's forces, with a negative curvature along its mode. DFT relaxations from its two sides gave the structures before and after it. Those could stop at 0.05 eV/Å, so either may be a shelf and no true minimum.", "top_above_the_reactants_eV": {"rev-vdW-DF2": 1.53, "r²SCAN+rVV10": 1.56, "optB88-vdW": 1.51, "RPBE": 1.5, "range": "0.06 eV, 4% of their mean size (0.05 eV without RPBE)"}, "reaction_energy_eV": {"rev-vdW-DF2": 0.78, "r²SCAN+rVV10": 0.78, "optB88-vdW": 0.75, "RPBE": 0.87, "range": "0.12 eV, 15% of their mean size (0.03 eV without RPBE)", "signs": "agree"}, "rates": {"about": "By transition-state theory, at kT/h over the highest in free energy of the top and the two sides, with no tunnelling, diffusion or count of equivalent paths. Where two fragments meet, a constant is per site, and is to be multiplied by both coverages. The adsorbate's atoms vibrate harmonically on a rigid slab, with imaginary modes and those under 50 cm⁻¹ raised to that, which understates the entropy of what is loosely bound.", "°C": [200, 300, 400], "forward": {"rev-vdW-DF2_zero_point_change_to_the_top_eV": -0.17, "rev-vdW-DF2_prefactor_over_the_top_at_300_°C_per_s": "3.0e+13", "log10_rate_constant_per_s": {"rev-vdW-DF2": [-1.2, 1.5, 3.3], "r²SCAN+rVV10": [-1.5, 1.2, 3.1], "optB88-vdW": [-1.0, 1.6, 3.5], "RPBE": [-0.9, 1.7, 3.6], "range": [0.6, 0.5, 0.5], "range_without_RPBE": [0.5, 0.4, 0.4]}}, "backward": {"rev-vdW-DF2_zero_point_change_to_the_top_eV": -0.03, "rev-vdW-DF2_prefactor_over_the_top_at_300_°C_per_s": "2.2e+13", "log10_rate_constant_per_s": {"rev-vdW-DF2": [5.6, 7.0, 8.0], "r²SCAN+rVV10": [5.3, 6.8, 7.8], "optB88-vdW": [5.5, 6.9, 7.9], "RPBE": [6.9, 8.1, 8.9], "range": [1.6, 1.3, 1.1], "range_without_RPBE": [0.3, 0.2, 0.2]}}}, "in_rev-vdW-DF2": {"apart": {"CH2NCH*": "C to 1 Al (×2); N to 1 Al", "CH2NC*": "C to 2 Al and 1 Cu; N to 1 Al; C to 1 Al", "H*": "H to 1 Al"}, "along_the_path": {"before": {"eV_against_the_top_on_the_structures_mesh": -0.66, "parting_C1–H2_Å": 1.11, "bonded": "C to 1 Al (×2); N to 1 Cu"}, "top": {"eV_against_the_top_on_the_structures_mesh": 0.0, "parting_C1–H2_Å": 1.68, "bonded": "C to 1 Al (×2); H to 1 Al"}, "after": {"eV_against_the_top_on_the_structures_mesh": -0.34, "parting_C1–H2_Å": 2.78, "bonded": "C to 1 Al (×2); H to 1 Al"}}, "at_the_top": {"bonds_to_the_slab_Å": {"C1–Al(s)": [2.08], "H2–Al(s)": [1.68], "C4–Al(s)": [2.11]}, "own_bonds_Å": {"C1–N3": 1.21, "N3–C4": 1.4, "C4–H5": 1.11, "C4–H6": 1.1}, "bader_charge_e": -1.56, "bader_charges_e": {"C1": 0.34, "H2": -0.53, "N3": -1.32, "C4": -0.12, "H5": 0.03, "H6": 0.03}, "work_function_eV": {"clean": 4.09, "with_it": 4.24}, "largest_move_of_a_slab_atom_Å": 0.46, "wavenumbers_cm-1": "553i 130 162 213 279 367 461 486 652 775 958 1056 1151 1390 1404 1838 2871 3018", "structure_Å": "C1 0.00 0.00 1.81; H2 -0.48 -1.59 1.58; N3 1.11 -0.12 2.28; C4 2.14 -1.08 2.23; H5 1.71 -2.09 2.38; H6 2.95 -0.88 2.94; Al(s) -0.67 1.05 0.15; Al(s) -0.49 -2.50 0.16; Al(s) 2.81 -0.95 0.23"}}, "run_times": ["a search for a fragment's poses with the learned potential PET-MAD (121 atoms): 492 s on 16 vCPUs (Intel Xeon).", "a search for a step's saddles with the learned potential PET-MAD (121 atoms): 1,389 s on 16 vCPUs (Intel Xeon).", "rev-vdW-DF2 search for a saddle and its ends in our DFT code, with the learned potential PET-MAD choosing the steps, 2 runs (121 atoms): 1,458 to 1,680 s each on 16 vCPUs (AMD EPYC, Intel Xeon).", "rev-vdW-DF2 relaxation of a slab in our DFT code (115 atoms): 109 s on 16 vCPUs (Intel Xeon).", "rev-vdW-DF2 single point on a slab in our DFT code, with a search for lower electronic states, 3 runs (115 to 121 atoms): 61 to 905 s each on 16 vCPUs (Intel Xeon).", "r²SCAN+rVV10 single point on a slab in our DFT code, with a search for lower electronic states, 2 runs (115 to 121 atoms): 171 to 466 s each on 16 vCPUs (AMD EPYC, Intel Xeon).", "optB88-vdW single point on a slab in our DFT code, with a search for lower electronic states, 2 runs (115 to 121 atoms): 77 to 266 s each on 16 vCPUs (AMD EPYC, Intel Xeon).", "RPBE single point on a slab in our DFT code, with a search for lower electronic states, 2 runs (115 to 121 atoms): 43 to 52 s each on 16 vCPUs (AMD EPYC).", "searches for saddles and their ends with a learned potential, and not DFT (121 atoms): 19 s on one shared H100.", "rev-vdW-DF2 force constants of an adsorbate by finite differences in our DFT code (121 atoms): 1,863 s on 16 vCPUs (AMD EPYC)."]}